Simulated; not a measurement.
{"material": "amorphous Al₀.₅Ho₀.₅O₀.₉₁N₀.₃₉ on GaN", "family": "amorphous insulators on GaN and silicon carbide", "design": {"channel": "GaN", "host": "Al", "guest": "Ho", "share": 0.5, "nitrogen": 0.3}, "what": "one cell of amorphous Al₀.₅Ho₀.₅O₀.₉₁N₀.₃₉", "formula": "Al25Ho25N20O45", "method": "Quenched from the melt with the learned potential PET-MAD, which also gave the vibrations, and relaxed with its cell in r²SCAN (our DFT code). The gap with vibrations is from one snapshot, so its difference from the gap at rest is noisy. A gap is at Γ. It passes over one filled level for every 20 anions, and up to as many empty ones that are spread over fewer than ten atoms. The optical permittivity is from r²SCAN in VASP.", "check_against_measurements": {"summary": "Barriers for holes were compared with 18 photoemission values from three groups, mostly of simple oxides on GaN. A change of insulator within one group's values was 0.63 eV off, against 1.03 eV for predicting no change, but among the metal oxides alone it was hardly better than predicting no change. Barriers for electrons failed the same check (1.6 eV off, no better than no change), and oxynitrides, the interface's own dipole and the other properties are unchecked.", "properties": {"barrier for holes": {"bar": "missed, with an error in a change of 0.63 eV, where 0.5 was allowed and predicting no change gives 1.03", "least_change_taken_as_resolved": "0.65 eV"}}, "failed": {"barrier for electrons": "an error in a change of 1.63 eV, against a bar of 0.50 and 1.60 for predicting no change"}}, "known_limit": "Against 12 measured cases on GaN and SiC, ten of this method's conduction edges were within about 0.8 eV, as often high as low. MgO's was about 3 eV too low, and that of an oxide of Al and Ti 1.5 eV too high. So a change in the barrier for electrons between insulators was no better than predicting none. Where our DFT code holds a lanthanide's 4f shell in the core, it uses pslibrary's PAW files with an added f projector. That projector was set by agreement with VASP, so a repeat in VASP isn't wholly independent.", "caveats": ["The learned potential treated Ho as Y. DFT has Ho with its 4f shell in the core, so the edges leave out any 4f levels.", "By our own rule, a cell is partly crystallised if its cations' strongest Bragg peak is over half a perfect crystal's. Glassy ones have 0.15 to 0.4 of it, and some lie between.", "The hybrid's gaps of these glasses can miss those of real films by about 2 eV either way. Silica's is 9.9 eV against a measured 8.9 (Afanas'ev and Stesmans, 2000), and MgO's barriers on GaN are 2.3 eV for holes and 0.1 for electrons, against a measured 1.2 and 2.8 (Supardan and colleagues, 2019)."], "quench_ps": 14.1, "partly_crystallised": false, "density_g_cm3": 6.443, "optical_permittivity_zz": 4.062, "gap_ev": {"r2scan": 3.025, "hse06": 3.84, "dielectric_dependent_pbe0": 4.534, "dielectric_dependent_pbe0_with_vibrations": 4.164}, "cations": {"Al": {"anions_around": 4.2, "median_bond_angstrom": 1.842}, "Ho": {"anions_around": 6.32, "median_bond_angstrom": 2.307}}, "largest_force_left_ev_angstrom": 0.065, "structure_from_learned_potential": {"lattice_angstrom": [[11.531, 0.0, 0.0], [0.0, 11.531, 0.0], [0.0, 0.0, 11.531]], "sites_fractional": [["Al", 0.0366, 0.2517, 0.6738], ["O", 0.4464, 0.4631, 0.6127], ["O", 0.7199, 0.5571, 0.4607], ["O", 0.74, 0.2476, 0.8315], ["N", 0.3795, 0.662, 0.1642], ["O", 0.1039, 0.6464, 0.1098], ["Al", 0.0259, 0.661, 0.2501], ["Al", 0.6364, 0.5739, 0.3417], ["N", 0.2287, 0.9114, 0.4932], ["Ho", 0.8538, 0.9082, 0.3068], ["N", 0.1389, 0.0089, 0.0641], ["O", 0.9716, 0.4868, 0.9299], ["Ho", 0.3366, 0.0913, 0.676], ["Ho", 0.0763, 0.8161, 0.011], ["Ho", 0.6866, 0.6749, 0.857], ["O", 0.0925, 0.7395, 0.5815], ["O", 0.7673, 0.4549, 0.6995], ["Ho", 0.438, 0.4928, 0.9533], ["Ho", 0.118, 0.0813, 0.8806], ["O", 0.6078, 0.7391, 0.5697], ["Al", 0.7516, 0.6661, 0.1193], ["Al", 0.9834, 0.3806, 0.2731], ["N", 0.4987, 0.4413, 0.1228], ["O", 0.1509, 0.9794, 0.7216], ["Al", 0.5497, 0.3301, 0.3619], ["Al", 0.2235, 0.6865, 0.8342], ["O", 0.1421, 0.7266, 0.3409], ["N", 0.3509, 0.9102, 0.2023], ["O", 0.015, 0.0165, 0.3008], ["N", 0.3958, 0.3956, 0.3413], ["O", 0.7862, 0.0329, 0.6877], ["N", 0.9771, 0.1951, 0.8167], ["Ho", 0.5928, 0.3731, 0.7235], ["O", 0.2379, 0.427, 0.5162], ["Al", 0.4751, 0.0214, 0.9665], ["Ho", 0.1527, 0.4903, 0.009], ["O", 0.133, 0.1642, 0.5633], ["N", 0.978, 0.9482, 0.5349], ["O", 0.0897, 0.2871, 0.3232], ["Al", 0.2465, 0.7777, 0.5849], ["Al", 0.2759, 0.0397, 0.1376], ["O", 0.0296, 0.5197, 0.3161], ["Ho", 0.2659, 0.4012, 0.7104], ["N", 0.7389, 0.5294, 0.0359], ["N", 0.8875, 0.1218, 0.095], ["N", 0.5445, 0.0045, 0.5452], ["Ho", 0.7326, 0.163, 0.2377], ["Al", 0.5423, 0.1656, 0.5412], ["O", 0.6721, 0.6885, 0.2457], ["O", 0.0716, 0.7063, 0.8283], ["Al", 0.898, 0.5189, 0.0601], ["Al", 0.8245, 0.0046, 0.5388], ["Ho", 0.3372, 0.7541, 0.3386], ["Ho", 0.4713, 0.6537, 0.6591], ["O", 0.4875, 0.5917, 0.3683], ["Al", 0.4002, 0.8361, 0.8563], ["N", 0.2584, 0.2187, 0.794], ["O", 0.5149, 0.8528, 0.3615], ["Ho", 0.9389, 0.5272, 0.7439], ["Al", 0.429, 0.5268, 0.2327], ["Al", 0.3438, 0.7947, 0.0847], ["O", 0.2869, 0.3543, 0.0227], ["Al", 0.6514, 0.4223, 0.12], ["O", 0.963, 0.3939, 0.1227], ["O", 0.7528, 0.8773, 0.4792], ["O", 0.078, 0.3989, 0.6908], ["O", 0.5341, 0.1791, 0.6942], ["N", 0.5454, 0.1847, 0.2959], ["O", 0.5421, 0.7924, 0.7979], ["N", 0.6259, 0.0576, 0.9346], ["N", 0.4972, 0.3136, 0.8957], ["O", 0.7046, 0.9681, 0.1939], ["N", 0.264, 0.5357, 0.8527], ["O", 0.6923, 0.2799, 0.0678], ["O", 0.5542, 0.5527, 0.8097], ["Ho", 0.1106, 0.5661, 0.4833], ["Ho", 0.2533, 0.2693, 0.408], ["N", 0.316, 0.6513, 0.516], ["Ho", 0.8044, 0.3922, 0.5122], ["Ho", 0.4201, 0.0309, 0.3625], ["Ho", 0.602, 0.9944, 0.7394], ["O", 0.614, 0.3029, 0.5048], ["O", 0.9388, 0.7505, 0.3763], ["Ho", 0.808, 0.6953, 0.535], ["Ho", 0.567, 0.8417, 0.1767], ["O", 0.6569, 0.427, 0.2848], ["O", 0.937, 0.8829, 0.132], ["O", 0.9361, 0.5441, 0.5533], ["O", 0.7111, 0.7778, 0.0235], ["O", 0.8346, 0.711, 0.7329], ["O", 0.2913, 0.1424, 0.2605], ["O", 0.4703, 0.869, 0.0074], ["O", 0.8954, 0.6393, 0.1587], ["Al", 0.1226, 0.0061, 0.5722], ["Al", 0.0684, 0.8287, 0.4442], ["O", 0.315, 0.7666, 0.7259], ["N", 0.3724, 0.1216, 0.0289], ["Ho", 0.9839, 0.8446, 0.7299], ["N", 0.2702, 0.7895, 0.9453], ["Al", 0.3769, 0.501, 0.4741], ["O", 0.3877, 0.1743, 0.5066], ["Al", 0.5976, 0.8678, 0.4889], ["Al", 0.6239, 0.2182, 0.9338], ["Ho", 0.9763, 0.1645, 0.4173], ["Al", 0.0089, 0.0298, 0.1482], ["N", 0.8964, 0.2317, 0.5918], ["O", 0.8633, 0.3092, 0.3382], ["O", 0.9587, 0.925, 0.8942], ["O", 0.4156, 0.9861, 0.8192], ["Al", 0.35, 0.2443, 0.9225], ["Ho", 0.7981, 0.9656, 0.0115], ["O", 0.8034, 0.0788, 0.4025], ["Ho", 0.8844, 0.2718, 0.9781], ["Al", 0.8399, 0.1763, 0.7323], ["Ho", 0.4132, 0.2652, 0.1625]]}, "structure_after_r2scan": {"lattice_angstrom": [[11.584, -0.127, 0.095], [-0.127, 11.255, 0.096], [0.095, 0.096, 11.465]], "sites_fractional": [["Al", 0.0315, 0.2603, 0.6649], ["O", 0.4454, 0.4607, 0.6127], ["O", 0.7169, 0.5591, 0.4539], ["O", 0.7401, 0.2514, 0.8304], ["N", 0.3449, 0.6425, 0.1655], ["O", 0.0638, 0.6345, 0.0964], ["Al", 0.0131, 0.6637, 0.2639], ["Al", 0.6334, 0.5755, 0.3355], ["N", 0.2333, 0.9233, 0.4949], ["Ho", 0.8507, 0.9062, 0.3071], ["N", 0.1414, 0.008, 0.0634], ["O", 0.9817, 0.4782, 0.9266], ["Ho", 0.3359, 0.0857, 0.6821], ["Ho", 0.0744, 0.8187, 0.0077], ["Ho", 0.6872, 0.6735, 0.8585], ["O", 0.0942, 0.7421, 0.5807], ["O", 0.7632, 0.4577, 0.6955], ["Ho", 0.4355, 0.4863, 0.95], ["Ho", 0.1091, 0.0892, 0.8805], ["O", 0.6044, 0.7328, 0.5727], ["Al", 0.7537, 0.6708, 0.1174], ["Al", 0.9905, 0.3823, 0.2734], ["N", 0.5097, 0.4534, 0.1173], ["O", 0.1498, 0.9852, 0.7246], ["Al", 0.5536, 0.3263, 0.3604], ["Al", 0.2183, 0.6853, 0.8312], ["O", 0.137, 0.7385, 0.3342], ["N", 0.3526, 0.9033, 0.2037], ["O", 0.0149, 0.01, 0.3022], ["N", 0.4016, 0.3883, 0.3379], ["O", 0.785, 0.03, 0.692], ["N", 0.9754, 0.2085, 0.8135], ["Ho", 0.5916, 0.3725, 0.7219], ["O", 0.2424, 0.4232, 0.51], ["Al", 0.4772, 0.0163, 0.9677], ["Ho", 0.1587, 0.4846, 0.0092], ["O", 0.1297, 0.1737, 0.5616], ["N", 0.9794, 0.9528, 0.5386], ["O", 0.0944, 0.285, 0.3199], ["Al", 0.2475, 0.7817, 0.5817], ["Al", 0.2775, 0.0351, 0.139], ["O", 0.0357, 0.5203, 0.3272], ["Ho", 0.2655, 0.3984, 0.7054], ["N", 0.7591, 0.5367, 0.0264], ["N", 0.8968, 0.1292, 0.0921], ["N", 0.5409, 0.9994, 0.5496], ["Ho", 0.7392, 0.1677, 0.2384], ["Al", 0.5396, 0.1627, 0.5436], ["O", 0.6601, 0.6943, 0.2356], ["O", 0.0684, 0.7073, 0.8265], ["Al", 0.9243, 0.5393, 0.0657], ["Al", 0.8262, 0.0065, 0.542], ["Ho", 0.3324, 0.7463, 0.334], ["Ho", 0.4651, 0.6524, 0.6649], ["O", 0.484, 0.5924, 0.3629], ["Al", 0.3976, 0.8311, 0.859], ["N", 0.26, 0.2177, 0.7981], ["O", 0.5158, 0.8527, 0.3607], ["Ho", 0.9338, 0.5272, 0.7459], ["Al", 0.4253, 0.5213, 0.2295], ["Al", 0.3396, 0.7855, 0.0866], ["O", 0.2923, 0.3505, 0.0264], ["Al", 0.6613, 0.4302, 0.1136], ["O", 0.9735, 0.4001, 0.1242], ["O", 0.7521, 0.8768, 0.4836], ["O", 0.0793, 0.4117, 0.6736], ["O", 0.5323, 0.1755, 0.697], ["N", 0.55, 0.1781, 0.2953], ["O", 0.5385, 0.7896, 0.7993], ["N", 0.6285, 0.053, 0.9384], ["N", 0.5, 0.3094, 0.8991], ["O", 0.7121, 0.9735, 0.1927], ["N", 0.264, 0.5328, 0.8462], ["O", 0.6961, 0.2825, 0.0668], ["O", 0.5538, 0.5496, 0.8093], ["Ho", 0.1098, 0.5587, 0.4966], ["Ho", 0.2557, 0.2642, 0.4048], ["N", 0.3145, 0.6507, 0.5171], ["Ho", 0.8031, 0.3947, 0.5075], ["Ho", 0.4129, 0.023, 0.3709], ["Ho", 0.6002, 0.99, 0.7401], ["O", 0.615, 0.3017, 0.5043], ["O", 0.9352, 0.752, 0.3864], ["Ho", 0.8029, 0.6926, 0.5394], ["Ho", 0.569, 0.8547, 0.1752], ["O", 0.6603, 0.4265, 0.2803], ["O", 0.9349, 0.8807, 0.131], ["O", 0.9302, 0.5449, 0.5542], ["O", 0.7146, 0.7844, 0.019], ["O", 0.835, 0.7108, 0.7357], ["O", 0.2965, 0.1382, 0.261], ["O", 0.4679, 0.8583, 0.0086], ["O", 0.8789, 0.6347, 0.19], ["Al", 0.1235, 0.0129, 0.5746], ["Al", 0.0663, 0.8354, 0.4427], ["O", 0.3128, 0.7711, 0.7251], ["N", 0.3784, 0.1163, 0.033], ["Ho", 0.9837, 0.8459, 0.7286], ["N", 0.2657, 0.7824, 0.948], ["Al", 0.3801, 0.4999, 0.4715], ["O", 0.3865, 0.1721, 0.511], ["Al", 0.5966, 0.8646, 0.4897], ["Al", 0.6273, 0.2171, 0.9354], ["Ho", 0.9782, 0.1639, 0.4158], ["Al", 0.0115, 0.0308, 0.1484], ["N", 0.8929, 0.2315, 0.5878], ["O", 0.8677, 0.3095, 0.3381], ["O", 0.9634, 0.9299, 0.8929], ["O", 0.4168, 0.9848, 0.8228], ["Al", 0.3525, 0.2384, 0.9256], ["Ho", 0.8039, 0.9714, 0.0096], ["O", 0.8063, 0.0777, 0.4007], ["Ho", 0.8855, 0.2888, 0.977], ["Al", 0.8384, 0.179, 0.7334], ["Ho", 0.4261, 0.2602, 0.162]]}, "run_times": ["r²SCAN and HSE06 on the channel's crystal in our DFT code (4 atoms): 11 s on 16 vCPUs (Intel Xeon).", "melt, quench and vibrations of the glass with PET-MAD, 6 runs (115 atoms): 997 to 1,130 s each on 4 vCPUs (Intel Xeon).", "r²SCAN relaxation of the glass in our DFT code, 6 runs (115 atoms): 181 to 377 s each on 16 vCPUs (AMD EPYC).", "levels of the glass in our DFT code, once with HSE06 and twice with dielectric-dependent PBE0, 6 runs (115 atoms): 211 to 402 s each on 16 vCPUs (AMD EPYC).", "melt and quench of the insulator on the channel with PET-MAD, 10 runs (291 atoms): 711 to 1,648 s each on 16 vCPUs (AMD EPYC, Intel Xeon).", "r²SCAN relaxation of the stack in our DFT code, 10 runs (381 atoms): 417 to 1,278 s each on 16 vCPUs (AMD EPYC, Intel Xeon)."]}